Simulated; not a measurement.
{"subject": "A step of wet etching: the Ga–P bond of Ga(OH)₂(H₂O)–PH₂, attacked in water by H₃PO₄, with 3 further water molecules", "context": "The cluster is a free molecule that stands for one site of GaP, with no lattice to hold it. A metal starts with at most four neighbours here, fewer than it has in many solids, and so may react far more easily than its film. Its levels include its uptake of water, which is taken to be fast, so they aren't like for like with a nonmetal's. It can take up only the case's own few waters, which it shares with any second metal, so it may still have too few. The etchant is met in hot phosphoric acid. Clusters and etchants are crossed systematically, so this needn't be a workable etch, and one step's rate isn't a film's etch rate.", "cluster_smiles": "[OH][Ga:1]([OH])(<-[OH2])[PH2:2]", "etchant_smiles": "[OH:3]P(O)(O)=O", "numbered_atoms": "1 is the centre, 2 leaves it, and 3 or an atom like it attacks. Protons on N, O, S and halogens are free to move, so the names are of the starting forms.", "total_charge": 0, "method": {"search": "A learned potential (OrbMol-v2), with a correction for the solvent that we fitted to DFT, searched at random for the complexes, intermediates and saddles, with protons passing directly or by way of the other molecules. It kept only paths on which the named etchant breaks the named bond, though a water may bind the centre too, and which leave the cluster's other bonds whole. So an attack by another of the molecules, on another bond or on a capping group may be faster. Most of that search ran on a quicker network that we taught to copy the potential, which then refined the lowest. A second search tried more of the waters on each metal, and other ways of sharing them and their protons, at the minima and saddles of the likelier paths, and a third did so again at those that then seemed to decide the barrier. DFT converged those that seemed clearly lower, and ωB97M-V chose among them. B3LYP-D4 binds each of a metal's ligands about 10 kJ/mol more weakly than ωB97M-V. That, and its liking for H₃O⁺, were then allowed for in choosing those forms, the paths and the side wells. All structures are closed shells, so no path by way of radicals, or of the solid's own electrons and holes, was searched.", "structures_and_vibrations": "B3LYP-D4 in PySCF, in a C-PCM continuum of water with SMD's radii (but at least 2 Å for metals), then converged the lowest candidates, followed each saddle downhill to both its ends by relaxations in short steps, and gave the vibrations, by differences of its forces. Its basis is def2-SVP on H to F, and def2-TZVP on heavier atoms without the main groups' f functions, with diffuse functions on N, chalcogens and halogens. Every structure, vibration and energy here is from DFT or beyond. ", "energies": "Final energies are single points by PySCF, in the def2-TZVPD basis with density fitting, in SMD's continuum of water at 25 °C, with SMD18's radii for Br and I and at least 2 Å for each metal. Elements past Kr have def2's scalar-relativistic core potentials, and there is no other relativity, no spin–orbit coupling and no counterpoise correction. The second continuum is C-PCM, with 1.2 times the van der Waals radii (1.32 Å for H, and at least 2.4 Å for metals) and no surface tensions. The values in a vacuum are on the same structures. There most ions with two or more negative charges don't bind their last electrons, which only the basis holds in. CCSD(T) is a composite estimate of its basis limit in a vacuum, with ωB97M-V's solvation energy added: Hartree–Fock in quadruple zeta, MP2's correlation extrapolated from triple and quadruple zeta (both by PySCF), and Psi4's DLPNO-CCSD(T) less its local MP2 in triple zeta, with its normal cut-offs, but for a tight one on pairs and looser ones on triples. The bases are jun-cc-pV(n+d)Z for H, B to F and Al to Cl, cc-pwCVnZ for the d block, and aug-cc-pwCVnZ less its highest diffuse shell for the heavier p block, with core potentials from Cu on. The d block's outer cores and the heavier p block's d shells are correlated, and other cores are frozen. On 14 small reactions of ours, the local approximation was 0.014 eV (0.6% of their mean size) from canonical CCSD(T) on average, and at most 0.04 eV (3%), and bound every complex a little too weakly.", "charges_and_bond_orders": "Charges, Wiberg's bond orders (both in intrinsic atomic orbitals) and frontier levels are ωB97M-V's in SMD. Atoms are numbered by their lines in that point's own structure, and angles are in degrees.", "free_energies": "A free energy adds to each method's energy the zero-point and thermal terms of a rigid rotor and harmonic oscillator, with Grimme's free-rotor entropy for soft modes, at 1 mol/L. Each state is the lowest arrangement that was found for it, with no symmetry number or entropy of conformers, so values are for one bond. Changes of conformer and of hydrogen bonds, the moves of protons away from an intermediate's centre or within the reactants' and products' complexes, and a metal's uptake of water are all taken to be fast.", "barriers_and_rates": "The barrier is the largest rise in free energy along the path, from the separate reactants, their complex, or any intermediate that is reached before that rise's top. B3LYP-D4, with estimated thermal terms, judges which minima off the path are so reached. But where such a minimum seemed deep enough to raise the barrier, and its way in lay within about 30 kJ/mol of that top, ωB97M-V at 25 °C settles it for all methods. Every method's barrier is along the path that is lowest by ωB97M-V, which needn't be its own lowest. Rates are Eyring's, with no tunnelling or recrossing. The continuum is that of pure water at 25 °C at every temperature, which is a rough stand-in for a hot or concentrated bath, and its own entropy is counted in the energy. Bringing molecules together costs a gas's entropy here, so a barrier from the separate reactants probably grows too fast with temperature, by roughly 15 kJ/mol in 100 K, and these rates give no reliable activation energy."}, "known_errors": "These calculations missed their check against measurements, in every method. On 31 measured rates of molecules in water, ωB97M-V's barriers are 13 kJ/mol (17%) off on average, which is over a hundredfold in rate. It orders 49 of 53 clearly different pairs of molecules' rates rightly, but its differences are about as far off as the measured ones are large. Against 19 etch rates of Si, Ge and their compounds, each taken as one site's barrier, it's 27 kJ/mol (30%) off, and orders only 16 of 21 clear pairs rightly, so it doesn't predict selectivities. Its 22 activation energies are 30 kJ/mol (51%) too low on average. No molecule tested an oxidation, fluoride's attack on Si, or any bond of Si or Ge but Si–O, and nothing tested HfO₂, ZrO₂, a low-k film or any III–V compound but AlN. For metals, ωB97M-V's barriers are 15 kJ/mol (29%) too low on average for eight exchanges on dissolved Al and Ga. Against nine etch rates of metals' oxides they are 44 (54%) too low, and order only 8 of 14 clear pairs rightly. In our own tests, three new searches in place of the one, with an earlier and less thorough way of following them up, moved 102 barriers by 4 kJ/mol (6%) on average, 13 of them by over 10, and by at most 26. Converging and vibrating the structures again in a triple-zeta basis on every atom moved 21 smaller cases' barriers by 1.2 kJ/mol (1.4%) on average, and by at most 4. The forces leave out the grid's response. Adding it, on a finer grid, moved 34 structures' free energies by 0.3 kJ/mol on average (0.4% of a typical barrier), and by at most 3.", "separate_reactants": {"about": "The zero of every level is the cluster alone at 1 mol/L, and the etchant together with its waters at 1 mol/L, each in the continuum. Its metal has taken up no more water there, so the other levels include any that it then binds.", "cluster": {"centre": "Ga2", "centre's_charge": 1.12, "centre's_neighbours": [{"atoms": "Ga2–P5", "group": "PH₂, which leaves", "length_ang": 2.334, "bond_order": 0.93, "charge": -0.23}, {"atoms": "Ga2–O1", "group": "OH", "length_ang": 1.851, "bond_order": 0.69, "charge": -0.94, "hydrogen_bonds_accepted": 0, "angle_from_the_leaving_atom": 122}, {"atoms": "Ga2–O3", "group": "OH", "length_ang": 1.849, "bond_order": 0.69, "charge": -0.94, "hydrogen_bonds_accepted": 0, "angle_from_the_leaving_atom": 123}, {"atoms": "Ga2–O4", "group": "OH₂", "length_ang": 2.085, "bond_order": 0.33, "charge": -0.68, "hydrogen_bonds_accepted": 0, "angle_from_the_leaving_atom": 106}], "highest_filled_eV": -9.185, "lowest_empty_eV": 0.52}, "etchant_with_its_waters": {"molecules": "H₃PO₄ + 3 H₂O", "highest_filled_eV": -11.023, "imaginary_modes_counted_as_real_per_cm": ["14i"]}}, "mechanism": "binding first: the metal takes a new group, beside its waters or in place of one, and the bond breaks afterwards", "lowest_path_found": [{"point": "the reactants' complex", "molecules": "GaH₇PO₃⁺ + H₂PO₄⁻ + 3 H₂O", "free_energy_at_25_C_kJ_per_mol": {"ωB97M-V": -18.9, "PBE0-D3(BJ)": -30.4, "r²SCAN-D4": -30.5, "LC-ωPBE-D3(BJ)": -19.6, "ωB97M-V in C-PCM": -24.8}, "energy_without_thermal_terms_by_ωB97M-V_kJ_per_mol": -97.1, "centre": "Ga2", "centre's_charge": 1.12, "centre's_neighbours": [{"atoms": "Ga2–P5", "group": "PH₂, which leaves", "length_ang": 2.316, "bond_order": 1.0, "charge": -0.17}, {"atoms": "Ga2–O1", "group": "OH", "length_ang": 1.856, "bond_order": 0.66, "charge": -0.86, "hydrogen_bonds_accepted": 1, "angle_from_the_leaving_atom": 126}, {"atoms": "Ga2–O3", "group": "OH₂", "length_ang": 1.978, "bond_order": 0.44, "charge": -0.71, "hydrogen_bonds_accepted": 0, "angle_from_the_leaving_atom": 114}, {"atoms": "Ga2–O4", "group": "OH₂", "length_ang": 1.952, "bond_order": 0.47, "charge": -0.72, "hydrogen_bonds_accepted": 0, "angle_from_the_leaving_atom": 113}]}, {"point": "saddle 1", "what": "Between the two ends of its descents, Ga2–O10 forms.", "unstable_mode_per_cm": "39i", "that_mode_mostly_changes": ["Ga2–O10"], "free_energy_at_25_C_kJ_per_mol": {"ωB97M-V": 5.2, "PBE0-D3(BJ)": -1.6, "r²SCAN-D4": -4.4, "LC-ωPBE-D3(BJ)": 6.1, "ωB97M-V in C-PCM": 3.4}, "energy_without_thermal_terms_by_ωB97M-V_kJ_per_mol": -72.3, "centre": "Ga2", "centre's_charge": 1.09, "centre's_neighbours": [{"atoms": "Ga2–P5", "group": "PH₂, which leaves", "length_ang": 2.318, "bond_order": 0.99, "charge": -0.18}, {"atoms": "Ga2–O1", "group": "OH", "length_ang": 1.855, "bond_order": 0.66, "charge": -0.87, "hydrogen_bonds_accepted": 1, "angle_from_the_leaving_atom": 127}, {"atoms": "Ga2–O3", "group": "OH₂", "length_ang": 1.996, "bond_order": 0.42, "charge": -0.7, "hydrogen_bonds_accepted": 0, "angle_from_the_leaving_atom": 110}, {"atoms": "Ga2–O4", "group": "OH₂", "length_ang": 1.95, "bond_order": 0.47, "charge": -0.72, "hydrogen_bonds_accepted": 0, "angle_from_the_leaving_atom": 116}, {"atoms": "Ga2–O10", "group": "O(P)", "length_ang": 3.062, "bond_order": 0.08, "charge": -1.09, "hydrogen_bonds_accepted": 0, "angle_from_the_leaving_atom": 77}]}, {"point": "intermediate 1", "what": "an intermediate with the bond whole, and a new group other than water on the metal", "molecules": "GaH₇P₂O₆ + 4 H₂O", "free_energy_at_25_C_kJ_per_mol": {"ωB97M-V": -39.0, "PBE0-D3(BJ)": -48.4, "r²SCAN-D4": -49.4, "LC-ωPBE-D3(BJ)": -40.1, "ωB97M-V in C-PCM": -49.7}, "energy_without_thermal_terms_by_ωB97M-V_kJ_per_mol": -114.8, "centre": "Ga2", "centre's_charge": 1.1, "centre's_neighbours": [{"atoms": "Ga2–P5", "group": "PH₂, which leaves", "length_ang": 2.323, "bond_order": 0.98, "charge": -0.2}, {"atoms": "Ga2–O1", "group": "OH", "length_ang": 1.861, "bond_order": 0.65, "charge": -0.88, "hydrogen_bonds_accepted": 1, "angle_from_the_leaving_atom": 125}, {"atoms": "Ga2–O3", "group": "OH₂", "length_ang": 1.963, "bond_order": 0.45, "charge": -0.72, "hydrogen_bonds_accepted": 0, "angle_from_the_leaving_atom": 110}, {"atoms": "Ga2–O10", "group": "O(P)", "length_ang": 1.903, "bond_order": 0.53, "charge": -0.97, "hydrogen_bonds_accepted": 0, "angle_from_the_leaving_atom": 111}]}, {"point": "saddle 2", "what": "Between the two ends of its descents, H28 moves from O13 to P5.", "unstable_mode_per_cm": "1109i", "that_mode_mostly_changes": ["O13–H28", "P5–H28"], "free_energy_at_25_C_kJ_per_mol": {"ωB97M-V": 29.9, "PBE0-D3(BJ)": 13.9, "r²SCAN-D4": 3.5, "LC-ωPBE-D3(BJ)": 16.5, "ωB97M-V in C-PCM": 23.0}, "energy_without_thermal_terms_by_ωB97M-V_kJ_per_mol": -41.2, "centre": "Ga2", "centre's_charge": 1.13, "centre's_neighbours": [{"atoms": "Ga2–P5", "group": "PH₃, which leaves", "length_ang": 2.37, "bond_order": 0.77, "charge": 0.03}, {"atoms": "Ga2–O1", "group": "OH", "length_ang": 1.839, "bond_order": 0.71, "charge": -0.93, "hydrogen_bonds_accepted": 0, "angle_from_the_leaving_atom": 127}, {"atoms": "Ga2–O3", "group": "OH₂", "length_ang": 2.092, "bond_order": 0.34, "charge": -0.71, "hydrogen_bonds_accepted": 0, "angle_from_the_leaving_atom": 94}, {"atoms": "Ga2–O10", "group": "O(P)", "length_ang": 1.896, "bond_order": 0.54, "charge": -0.99, "hydrogen_bonds_accepted": 0, "angle_from_the_leaving_atom": 115}, {"atoms": "Ga2–O11", "group": "OH₂", "length_ang": 2.179, "bond_order": 0.3, "charge": -0.71, "hydrogen_bonds_accepted": 0, "angle_from_the_leaving_atom": 91}], "other_changing_bonds": [{"atoms": "P5–H28", "length_ang": 1.64, "bond_order": 0.6}, {"atoms": "O13–H28", "length_ang": 1.316, "bond_order": 0.33}]}, {"point": "intermediate 2", "what": "an intermediate with the bond whole, and a new group other than water on the metal", "molecules": "GaH₉P₂O₇ + 3 H₂O", "free_energy_at_25_C_kJ_per_mol": {"ωB97M-V": -18.7, "PBE0-D3(BJ)": -19.1, "r²SCAN-D4": -28.6, "LC-ωPBE-D3(BJ)": -24.9, "ωB97M-V in C-PCM": -26.5}, "energy_without_thermal_terms_by_ωB97M-V_kJ_per_mol": -92.2, "centre": "Ga2", "centre's_charge": 1.21, "centre's_neighbours": [{"atoms": "Ga2–P5", "group": "PH₃, which leaves", "length_ang": 2.64, "bond_order": 0.46, "charge": 0.24}, {"atoms": "Ga2–O1", "group": "OH", "length_ang": 1.868, "bond_order": 0.62, "charge": -0.89, "hydrogen_bonds_accepted": 1, "angle_from_the_leaving_atom": 86}, {"atoms": "Ga2–O3", "group": "OH", "length_ang": 1.843, "bond_order": 0.7, "charge": -0.93, "hydrogen_bonds_accepted": 0, "angle_from_the_leaving_atom": 96}, {"atoms": "Ga2–O4", "group": "OH₂", "length_ang": 2.066, "bond_order": 0.35, "charge": -0.7, "hydrogen_bonds_accepted": 0, "angle_from_the_leaving_atom": 176}, {"atoms": "Ga2–O10", "group": "O(P)", "length_ang": 1.899, "bond_order": 0.51, "charge": -0.98, "hydrogen_bonds_accepted": 0, "angle_from_the_leaving_atom": 84}]}, {"point": "saddle 3", "what": "Between the two ends of its descents, Ga2–P5 breaks.", "unstable_mode_per_cm": "43i", "that_mode_mostly_changes": ["Ga2–P5"], "free_energy_at_25_C_kJ_per_mol": {"ωB97M-V": -26.6, "PBE0-D3(BJ)": -23.9, "r²SCAN-D4": -31.9, "LC-ωPBE-D3(BJ)": -28.6, "ωB97M-V in C-PCM": -34.4}, "energy_without_thermal_terms_by_ωB97M-V_kJ_per_mol": -92.4, "note": "By ωB97M-V, with the thermal terms, it lies under a neighbouring minimum, and so is no barrier from that side.", "centre": "Ga2", "centre's_charge": 1.32, "centre's_neighbours": [{"atoms": "Ga2–P5", "group": "PH₃, which leaves", "length_ang": 3.182, "bond_order": 0.2, "charge": 0.12}, {"atoms": "Ga2–O1", "group": "OH", "length_ang": 1.843, "bond_order": 0.65, "charge": -0.88, "hydrogen_bonds_accepted": 1, "angle_from_the_leaving_atom": 83}, {"atoms": "Ga2–O3", "group": "OH", "length_ang": 1.826, "bond_order": 0.72, "charge": -0.92, "hydrogen_bonds_accepted": 0, "angle_from_the_leaving_atom": 80}, {"atoms": "Ga2–O4", "group": "OH₂", "length_ang": 1.981, "bond_order": 0.42, "charge": -0.7, "hydrogen_bonds_accepted": 0, "angle_from_the_leaving_atom": 177}, {"atoms": "Ga2–O10", "group": "O(P)", "length_ang": 1.872, "bond_order": 0.54, "charge": -0.97, "hydrogen_bonds_accepted": 0, "angle_from_the_leaving_atom": 76}]}, {"point": "the products' complex", "molecules": "GaH₆PO₇ + H₃P + 3 H₂O", "free_energy_at_25_C_kJ_per_mol": {"ωB97M-V": -36.6, "PBE0-D3(BJ)": -38.0, "r²SCAN-D4": -44.3, "LC-ωPBE-D3(BJ)": -41.1, "ωB97M-V in C-PCM": -43.9}, "energy_without_thermal_terms_by_ωB97M-V_kJ_per_mol": -97.7, "centre": "Ga2", "centre's_charge": 1.41, "centre's_neighbours": [{"atoms": "Ga2–P5", "group": "PH₃, which leaves", "length_ang": 4.319, "bond_order": 0, "charge": 0.07}, {"atoms": "Ga2–O1", "group": "OH", "length_ang": 1.838, "bond_order": 0.67, "charge": -0.88, "hydrogen_bonds_accepted": 1}, {"atoms": "Ga2–O3", "group": "OH", "length_ang": 1.821, "bond_order": 0.74, "charge": -0.93, "hydrogen_bonds_accepted": 0}, {"atoms": "Ga2–O4", "group": "OH₂", "length_ang": 1.938, "bond_order": 0.45, "charge": -0.71, "hydrogen_bonds_accepted": 0}, {"atoms": "Ga2–O10", "group": "O(P)", "length_ang": 1.871, "bond_order": 0.55, "charge": -0.98, "hydrogen_bonds_accepted": 0}]}], "barrier": {"at_25_C_kJ_per_mol": {"ωB97M-V": 68.9, "PBE0-D3(BJ)": 62.3, "r²SCAN-D4": 52.9, "LC-ωPBE-D3(BJ)": 56.6, "ωB97M-V in C-PCM": 72.7}, "range_over_the_methods_kJ_per_mol": 19.8, "that_range_as_percent_of_ωB97M-V's_barrier": 29, "by_ωB97M-V_it_runs": "from intermediate 1 to saddle 2", "its_parts_by_ωB97M-V_kJ_per_mol": {"energy_in_a_vacuum": 102.2, "the_continuum": -28.6, "zero_point_energy": -8.5, "thermal_enthalpy": -2.5, "minus_T_times_entropy": 6.3}, "the_same_rise_by_the_structures'_B3LYP-D4_kJ_per_mol": 67.5}, "rates": [{"celsius": 25, "barrier_by_ωB97M-V_kJ_per_mol": 68.9, "log10_of_the_rate_per_second_with_1_mol_per_L_of_etchant": {"ωB97M-V": 0.7, "PBE0-D3(BJ)": 1.9, "r²SCAN-D4": 3.5, "LC-ωPBE-D3(BJ)": 2.9, "ωB97M-V in C-PCM": 0.1}}, {"celsius": 80, "barrier_by_ωB97M-V_kJ_per_mol": 69.6, "log10_of_the_rate_per_second_with_1_mol_per_L_of_etchant": {"ωB97M-V": 2.6, "PBE0-D3(BJ)": 3.6, "r²SCAN-D4": 4.9, "LC-ωPBE-D3(BJ)": 4.4, "ωB97M-V in C-PCM": 2.0}}, {"celsius": 160, "barrier_by_ωB97M-V_kJ_per_mol": 70.5, "log10_of_the_rate_per_second_with_1_mol_per_L_of_etchant": {"ωB97M-V": 4.4, "PBE0-D3(BJ)": 5.2, "r²SCAN-D4": 6.4, "LC-ωPBE-D3(BJ)": 5.9, "ωB97M-V in C-PCM": 4.0}}], "net_reaction": {"about": "That bond's reaction with the neutral reagent, between separate molecules in the continuum with no explicit water, each at 1 mol/L but for water, which is pure. Against eight measured equilibria, ωB97M-V's net reactions are 28 kJ/mol (109%) too favourable for the four in which HF replaces a borate's OH, and 6 (47%) off on average for the rest.", "smiles": "O=P(O)(O)O + [OH][Ga]([OH])(<-[OH2])[PH2] >> O=P(O)(O)[O][Ga]([OH])([OH])<-[OH2] + P", "free_energy_at_25_C_kJ_per_mol": {"ωB97M-V": -54.9, "PBE0-D3(BJ)": -47.9, "r²SCAN-D4": -54.7, "LC-ωPBE-D3(BJ)": -55.5, "CCSD(T)": -52.4, "ωB97M-V in C-PCM": -61.3}, "energy_without_thermal_terms_by_ωB97M-V_kJ_per_mol": -61.0}, "starts_in_the_search": 9899, "series": ["Ga(OH)₂(H₂O) bound to an element of group V, in which what changes is the group that leaves", "M(OH)₂(H₂O)–PH₂, in which what changes is the element M", "Ga(OH)₂(H₂O)–PH₂ with each etchant"], "structures_ang": {"the separate cluster": ["O -1.151 -0.376 1.801", "Ga -0.416 0.372 0.276", "O -0.012 2.095 0.812", "O 1.518 -0.405 0.326", "P -1.247 -0.120 -1.848", "H -1.547 -1.241 1.620", "H 0.282 2.644 0.070", "H 1.588 -1.322 0.006", "H 1.930 -0.399 1.209", "H -0.044 0.250 -2.509", "H -0.902 -1.498 -1.764"], "the reactants' complex": ["O 0.079 1.137 2.732", "Ga 1.303 0.746 1.392", "O 0.723 -1.056 0.819", "O 0.496 1.789 -0.047", "P 3.602 0.994 1.527", "O -2.417 0.629 2.200", "P -2.551 0.196 0.676", "O -4.124 -0.035 0.507", "O -2.062 1.303 -0.224", "O -1.903 -1.155 0.465", "O -1.277 -1.944 -2.071", "O 1.348 -1.535 -1.709", "O 1.740 1.116 -2.245", "H 0.364 0.835 3.608", "H -0.278 -1.145 0.736", "H 0.934 1.594 -0.937", "H -0.502 1.629 -0.153", "H 3.729 -0.040 2.496", "H 3.825 0.129 0.420", "H -1.454 0.838 2.460", "H -4.656 0.779 0.522", "H -1.682 -1.320 -2.692", "H 1.658 0.133 -2.180", "H -1.573 -1.643 -1.174", "H 1.078 -1.301 -0.087", "H 0.407 -1.748 -1.964", "H 1.893 -2.281 -2.003", "H 1.301 1.359 -3.074"], "saddle 1": ["O 1.023 1.031 -1.185", "Ga 0.116 1.575 0.338", "O 1.738 1.950 1.438", "O -0.351 -0.058 1.294", "P -1.394 3.326 0.502", "O -4.182 -0.943 -1.453", "P -2.642 -0.683 -1.067", "O -1.908 -1.815 -1.931", "O -2.548 -1.008 0.407", "O -2.176 0.677 -1.483", "O 1.478 -1.921 0.803", "O 3.386 -0.032 1.313", "O 0.736 -1.528 -1.757", "H 0.766 1.565 -1.951", "H 1.553 2.175 2.365", "H 0.323 -0.793 1.194", "H -1.253 -0.453 0.997", "H -2.393 2.514 1.103", "H -0.870 3.789 1.741", "H -4.407 -0.685 -2.363", "H -0.909 -1.736 -1.912", "H 2.420 1.188 1.442", "H 1.404 -2.816 1.167", "H 1.284 -1.984 -0.167", "H 2.791 -0.810 1.176", "H 3.872 -0.214 2.132", "H 0.869 -0.541 -1.615", "H 1.275 -1.771 -2.525"], "intermediate 1": ["O 0.576 -1.054 1.925", "Ga 1.076 -1.310 0.151", "O -0.464 -2.303 -0.553", "O -2.686 -1.254 0.377", "P 3.063 -2.289 -0.552", "O -1.472 1.236 -0.048", "P -0.335 1.257 -1.164", "O 0.207 2.739 -1.232", "O -0.930 0.875 -2.474", "O 0.832 0.392 -0.665", "O -0.334 1.382 2.296", "O -0.711 -1.751 -3.100", "O 1.177 3.376 1.123", "H 1.254 -1.378 2.536", "H -0.537 -2.185 -1.555", "H -2.429 -0.324 0.196", "H -3.459 -1.421 -0.183", "H 3.872 -1.365 0.166", "H 3.066 -3.262 0.486", "H -1.117 1.350 0.895", "H 0.606 3.059 -0.358", "H -1.344 -1.979 -0.181", "H 0.043 0.449 2.271", "H -0.873 1.450 3.098", "H 0.105 -1.895 -3.604", "H -0.770 -0.768 -2.968", "H 0.900 4.248 1.444", "H 0.683 2.724 1.675"], "saddle 2": ["O -1.323 1.275 -3.161", "Ga -0.690 0.805 -1.500", "O -2.372 1.664 -0.602", "O -2.204 0.945 1.923", "P 0.845 2.009 -0.152", "O -0.596 -1.219 1.648", "P -0.557 -1.769 0.237", "O 0.823 -2.103 -0.303", "O -1.455 -3.104 0.295", "O -1.298 -0.833 -0.765", "O 0.920 -0.402 -2.336", "O 3.102 -1.339 0.911", "O 1.472 0.351 2.201", "H -0.716 0.981 -3.855", "H -2.411 2.633 -0.664", "H -1.654 0.119 1.867", "H -3.042 0.671 2.325", "H 0.309 3.284 0.108", "H 1.971 2.326 -0.935", "H 2.210 -0.220 1.845", "H 1.075 -1.114 -1.649", "H -1.481 -3.597 -0.542", "H 3.470 -2.073 1.426", "H 1.769 0.043 -2.481", "H -2.380 1.438 0.381", "H 2.291 -1.706 0.468", "H 0.669 -0.245 2.103", "H 1.253 1.183 1.205"], "intermediate 2": ["O 0.125 1.260 1.914", "Ga -0.810 -0.214 1.249", "O -2.103 -1.199 2.116", "O 0.600 -1.537 1.980", "P -2.471 1.561 0.220", "O 2.028 -0.468 -0.839", "P 0.704 -1.088 -1.452", "O 0.885 -2.555 -1.635", "O 0.472 -0.407 -2.860", "O -0.482 -0.667 -0.566", "O 0.425 -3.831 0.714", "O 1.597 2.036 -0.142", "O 0.286 2.190 -2.553", "H 0.727 1.008 2.631", "H -2.997 -0.857 1.972", "H 0.552 -2.452 1.556", "H 1.509 -1.227 1.837", "H -1.852 2.626 -0.464", "H -3.347 2.290 1.050", "H 1.955 0.502 -0.579", "H -3.380 1.137 -0.772", "H 0.356 0.598 -2.805", "H 0.620 -3.476 -0.192", "H 1.141 -4.455 0.910", "H 1.063 1.850 0.689", "H 2.321 2.628 0.112", "H -0.631 2.478 -2.428", "H 0.707 2.267 -1.662"], "saddle 3": ["O 0.361 1.172 1.913", "Ga -0.542 -0.349 1.395", "O -2.088 -0.954 2.157", "O 0.783 -1.673 2.040", "P -2.598 1.756 0.185", "O 1.995 -0.570 -0.995", "P 0.585 -1.106 -1.476", "O 0.666 -2.576 -1.703", "O 0.228 -0.378 -2.830", "O -0.476 -0.652 -0.451", "O 0.793 -3.854 0.674", "O 1.780 1.922 -0.193", "O 0.290 2.215 -2.491", "H -0.242 1.866 2.221", "H -1.904 -1.708 2.739", "H 0.797 -2.562 1.529", "H 1.697 -1.344 2.073", "H -2.051 2.856 -0.524", "H -3.674 2.480 0.760", "H 2.003 0.395 -0.702", "H -3.339 1.236 -0.906", "H 0.196 0.634 -2.751", "H 0.717 -3.487 -0.247", "H -0.021 -4.363 0.819", "H 1.270 1.750 0.652", "H 2.561 2.443 0.046", "H -0.579 2.597 -2.293", "H 0.792 2.253 -1.642"], "the products' complex": ["O -1.843 1.264 0.883", "Ga -1.919 -0.432 0.177", "O -3.593 -1.073 -0.146", "O -1.028 -1.534 1.499", "P 1.351 0.189 2.929", "O 1.461 0.053 -0.498", "P 0.675 -0.757 -1.606", "O 1.159 -2.165 -1.631", "O 0.959 -0.070 -2.998", "O -0.837 -0.581 -1.343", "O 0.068 -3.577 0.396", "O 0.328 2.394 -0.134", "O 0.228 2.442 -2.889", "H -2.665 1.756 0.735", "H -3.579 -1.823 -0.760", "H -0.579 -2.372 1.109", "H -0.331 -1.046 2.009", "H 1.407 1.560 2.581", "H 2.682 -0.121 2.558", "H 1.104 0.980 -0.320", "H 1.612 0.366 4.310", "H 0.694 0.909 -3.030", "H 0.764 -3.982 0.936", "H 0.536 -3.144 -0.367", "H 0.729 3.043 0.463", "H -0.519 2.082 0.299", "H 0.256 2.578 -1.911", "H 0.881 3.059 -3.253"]}, "run_times": ["search by a learned potential (OrbMol-v2) plus a model of solvation (28 atoms): 926 s on 32 vCPUs (Intel Xeon).", "convergence of saddles, with the descents to their ends, by B3LYP-D4 in C-PCM water, in PySCF, 4 runs (28 atoms): 639 to 1,107 s each on 16 vCPUs (AMD EPYC, Intel Xeon).", "relaxation of the lowest candidates by B3LYP-D4 in C-PCM water, in PySCF, 4 runs (28 atoms): 383 to 1,010 s each on 16 vCPUs (AMD EPYC).", "search by a learned potential (OrbMol-v2) plus a model of solvation, 6 runs (11 to 28 atoms): 83 to 1,354 s each on 16 vCPUs (AMD EPYC, Intel Xeon).", "vibrations by B3LYP-D4 in C-PCM water, in PySCF, 8 runs (28 atoms): 568 to 1,224 s each on 32 vCPUs (AMD EPYC, Intel Xeon).", "def2-TZVPD single points in PySCF, in four functionals in SMD water, and in ωB97M-V also in C-PCM and a vacuum, 8 runs (28 atoms): 620 to 936 s each on 8 vCPUs (AMD EPYC).", "relaxation of the lowest candidates by B3LYP-D4 in C-PCM water, in PySCF, 5 runs (4 to 17 atoms): 14 to 276 s each on 4 vCPUs (AMD EPYC, Intel Xeon).", "vibrations by B3LYP-D4 in C-PCM water, in PySCF, 3 runs (4 to 11 atoms): 8 to 197 s each on 4 vCPUs (AMD EPYC).", "vibrations by B3LYP-D4 in C-PCM water, in PySCF, 3 runs (15 to 17 atoms): 212 to 239 s each on 16 vCPUs (AMD EPYC).", "def2-TZVPD single points in PySCF, in four functionals in SMD water, and in ωB97M-V also in C-PCM and a vacuum, 6 runs (4 to 17 atoms): 18 to 293 s each on 4 vCPUs (AMD EPYC, Intel Xeon).", "search by a learned potential (OrbMol-v2) plus a model of solvation, 2 runs (4 to 8 atoms): 14 to 161 s each on 4 vCPUs (AMD EPYC).", "relaxation of the lowest candidates by B3LYP-D4 in C-PCM water, in PySCF (15 atoms): 332 s on 8 vCPUs (AMD EPYC)."]}